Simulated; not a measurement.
{"formula": "ScPd5Ge", "space_group": "P4/mmm", "property": "optical response and colour of a metal", "method": {"name": "r²SCAN", "program": "dft", "known_error": "In our tests on 21 metals, its reflectance near 633 nm missed the measured one by 4 percentage points in the median, but by 19 to 28 in copper, TiN and AuAl₂, and in an earlier test by 38 in VN."}, "notes": ["The spectrum is that of independent particles, without local fields or spin–orbit coupling. The free electrons' damping isn't calculated, but taken as 0.1 eV. The transitions between bands are smeared by 0.1 eV, and their lifetimes, which would smooth peaks and dips, are left out.", "A reflectance is a flat surface's at normal incidence, and the colour is that of its mirror reflection in daylight. They and ε are means over polarisations. The film is free-standing and has that mean ε, and the sunlight is AM1.5G. The sphere is far smaller than the wavelength, and a value for a range is a mean over photon energy.", "The lowest plasmon is taken as the first energy at which ε₁ rises through zero with an ε₂ under 2, or under 5 if that zero is sharp."], "structure": {"cell": {"a": 3.981, "c": 7.032}, "sites": [["Sc", "1a", 0, 0, 0], ["Pd", "1c", 0.5, 0.5, 0], ["Pd", "4i", 0, 0.5, 0.2861], ["Ge", "1d", 0.5, 0.5, 0.5]], "relaxed_in": "r²SCAN", "starting_structure": "a calculated one from the Alexandria database"}, "values": {"unscreened_plasma_energy_of_free_electrons_eV": 3.88, "least_unscreened_plasma_energy_over_polarisations_eV": 3.72, "polarisation_of_plasmon_and_onset": "none, as they are those of the mean ε", "lowest_plasmon_eV": null, "interband_onset_eV": 0.46, "reflectance_percent": {"450 nm": 60, "550 nm": 61, "633 nm": 58, "650 nm": 58}, "permittivity_at_633_nm": {"ε1": 7.2, "ε2": 31}, "interband_ε2": {"0.5 eV": 1.4, "0.75 eV": 8.2, "1 eV": 22, "1.25 eV": 25, "1.5 eV": 27, "2 eV": 31, "3 eV": 14, "5 eV": 9.0}, "colour_CIELAB": {"L*": 82, "a*": -3, "b*": 1, "C*": 3}, "sunlight_absorbed_by_an_opaque_piece_percent": 44, "daylight_through_a_10_nm_film_percent": 14, "width_of_hyperbolic_range_eV": 0.0, "absorption_of_a_small_sphere_in_water_um2_per_um3": {"400 to 700 nm": 12, "700 to 1350 nm": 3.1}, "mean_interband_ε2_from_800_to_2500_nm": 18}, "ground_state": {"method": "r²SCAN", "program": "dft", "energy_above_hull_meV_per_atom": 0, "magnetic_order": "none"}, "notes_on_the_results": {"notes": ["The free electrons' plasma energy is 3.88 eV (4.0 across c and 3.7 along c). The mean ε₁ first rises through zero at 0.62 eV, but with an ε₂ of 9.5 that is too damped to count as a plasmon. The mean ε has no plasmon up to 24 eV.", "Up to 8 eV, the mean ε₂ of the transitions between bands has a local peak of 34 at 1.8 eV. It first reaches 1 at 0.46 eV.", "At 633 nm, depending on the polarisation, it reflects 61% across c and 52% along c, a contrast of 9 points.", "Between 0.5 and 5 eV, a small sphere of it in water absorbs with its most prominent peak at 0.60 eV, where its cross-section for each volume is 6.5 μm² per μm³ and ε is −0.84 + 6.7i for the polarisation that absorbs most. By 5 eV that cross-section has risen further, to 58. The sphere's plasmon needs ε₁ near −3.5 and a small ε₂.", "From 2.08 eV to 2.40 eV, ε₁ is negative for one polarisation and positive for another, and that is the widest of several such stretches. But to count as hyperbolic it has to be larger in size than ε₂ in both, and no such range is 0.05 eV wide. Within that stretch it comes nearest at 2.31 eV, where ε is −5.5 + 27i across c and 7.6 + 37i along c."]}, "run_times": {"this_property": ["r²SCAN single point with independent-particle optics (7 atoms, 512 k-points, 122 bands, k·p interpolation between the k-points): 89 s on 4 vCPUs (Intel Xeon)."]}}